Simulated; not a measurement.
{"formula": "AgAlSiSe4", "space_group": "I-4", "property": "point defect", "of": {"defect": "Ti on Al's site"}, "method": {"name": "DD-RSH-CAM supercell at one k-point, with the atoms held where r²SCAN+rVV10 left them after a search in PBEsol, and corrected for its size", "program": "Our DFT code for the hybrid's energies, with VASP 6.6.1 for the search and the defect's orbitals, our DFT code for the band gap and the permittivities, and pydefect 0.10.1 for the correction", "known_error": "Only four levels of V to Ni in semiconductors were checked, which were 0.5 eV from measured ones on average and up to 1.2. Those checks against measurement, and any on this hybrid's levels in the notes, took its energies from VASP, and weren't repeated with our DFT code's, which are used here."}, "notes": ["Charges from +1 to −3 were calculated, in a supercell of 56 atoms whose images lie 11.5 Å apart. There, at one mean-value k-point, away from Γ, VASP relaxed 16 defect structures with PBEsol, and then, with r²SCAN+rVV10, the best at each charge that the defect held. A relaxation stops, often at its first step in the second functional, once it is predicted to gain under 4 meV more in the first or 8 meV in the second, and that gain is counted. One that runs out of steps may have up to 50 meV left. The size correction (after Kumagai and Oba) uses a static permittivity of 8.5 to 8.7 by axis.", "Where Ti has a partly filled d or f shell, its levels are less sure, since its structures and spins come from semilocal functionals, and a hybrid too can misplace such a shell.", "Each charge's spin was chosen at a k-point that splits degenerate levels, and in PBEsol unless another came close there, so a higher one may be the true one. Only the nearest neighbours are listed, so longer bonds may be left out.", "The remaining notes are on the crystal's structure and ground state.", "r²SCAN+rVV10 puts Cu's and Ag's filled d levels too high, so such a compound's gap is typically 0.6 to 1.1 eV too narrow, and can close."], "values": {"host_band_gap_eV": 3.45, "stable_charges": [1, 0, -1], "transition_levels": [{"charges": "+1/0", "above_valence_band_eV": 0.61, "below_conduction_band_eV": 2.85}, {"charges": "0/-1", "above_valence_band_eV": 2.09, "below_conduction_band_eV": 1.36}]}, "structure": {"cell": {"a": 5.766, "c": 10.184}, "sites": [["Ag", "2a", 0, 0, 0], ["Al", "2c", 0, 0.5, 0.25], ["Si", "2b", 0, 0, 0.5], ["Se", "8g", 0.2166, 0.2304, 0.6354]], "relaxed_in": "r²SCAN+rVV10", "starting_structure": "a guess, made by putting other elements into a structure that a learned potential had relaxed, and scaling its cell"}, "ground_state": {"method": "r²SCAN+rVV10", "program": "our DFT code", "energy_above_hull_meV_per_atom": 0, "magnetic_order": "none"}, "notes_on_the_results": {"notes": ["VASP then ran DD-RSH-CAM on four of the defect's structures and on the perfect cell, with the atoms held. Those are the states that were stable in r²SCAN or might become so, with any other spin that lay lowest in PBEsol but that neither of the two could hold, and the hybrid hasn't tested any other charge. The valence-band top is the perfect cell's highest level, moved by r²SCAN's step from its k-point to the true top, and the gap of 3.5 eV is DD-RSH-CAM's by our DFT code. DD-RSH-CAM's share of exact exchange falls from 100% at short range to 16% at long range, which is the inverse of the crystal's electronic permittivity, and is half way between at 0.4 Å. Our DFT code then ran each of VASP's DD-RSH-CAM supercells again, with its own PAW files, starting from VASP's spins, and sought no other spin. The hybrid's energies and forces, the potentials for its size corrections and the perfect cell's levels are all our DFT code's. VASP's runs give only the shapes and heights of the defect's orbitals, which decide whether a state counts, and the atoms' shares of the spin.", "As the Fermi level rises through the gap, the defect's charge goes from +1 to 0, then −1. (+1/0) lies 0.61 eV above the valence-band top and 2.85 eV below the conduction-band bottom. (0/−1) lies 2.09 eV above the valence-band top and 1.36 eV below the conduction-band bottom.", "Counting from the valence-band top, the study from r²SCAN+rVV10's energies, in HSE06's gap of 2.9 eV, has (+1/0) at 1.03 eV; (0/−1) at 2.10 eV. That puts (+1/0) 1.91 eV and (0/−1) 0.84 eV below HSE06's conduction-band bottom.", "At a charge of +1, it has 4 Se at 2.43 Å, where Al had 4 Se at 2.41 Å. At a charge of 0, with one unpaired electron and 92% of the atoms' spin on one Ti, it has 4 Se at 2.48 Å, where Al had 4 Se at 2.41 Å. At a charge of −1, with two unpaired electrons and 93% of the atoms' spin on one Ti, it has 4 Se at 2.56 Å, where Al had 4 Se at 2.41 Å."]}, "run_times": {"this_property": ["Our DFT code, r²SCAN DFPT permittivity and Born charges with their ground state (7 atoms, 5×5×5 k-mesh, further k-points of its own for the field's response): 17 s on 16 vCPUs (AMD EPYC).", "Our DFT code, RPA@r²SCAN dielectric matrix at one q-point with its ground state (7 atoms, 4 k-points, 706 empty bands, 150 eV screening cutoff): 18 s on 16 vCPUs (Intel Xeon).", "Our DFT code, DD-RSH-CAM single point (7 atoms, 4×4×4 k-mesh): 44 s on 16 vCPUs (Intel Xeon).", "Our DFT code, DD-RSH-CAM's screened stand-in single point with band energies (7 atoms, 4×4×4 k-mesh, bands at 4 k-points): 61 s on 16 vCPUs (Intel Xeon).", "Our DFT code, r²SCAN single point, 2 runs (7 atoms): 13 s (245 k-points) and 14 s (4×4×4 k-mesh) on 4 vCPUs (AMD EPYC).", "Our DFT code, r²SCAN single point with band energies, 2 runs (7 atoms, 4×4×4 k-mesh): 12 s (bands at 19 k-points) and 20 s (bands at 63 k-points) on 4 vCPUs (AMD EPYC).", "Our DFT code, HSE06 single point with band energies (7 atoms, 4×4×4 k-mesh, bands at 4 k-points): 25 s on 16 vCPUs (AMD EPYC).", "Our DFT code, r²SCAN single point with band energies (7 atoms, 5×5×5 k-mesh, bands at 4 k-points): 6 s on 4 vCPUs (AMD EPYC).", "Our DFT code, r²SCAN DFPT Γ-point phonons, permittivity and Born charges with their ground state (7 atoms, 5×5×5 k-mesh, further k-points of its own for the field's response): 29 s on 16 vCPUs (Intel Xeon).", "pydefect, finite-size charge corrections, 24 runs: 2 to 3 s each on 4 vCPUs, summing to 54 s.", "Our DFT code, DD-RSH-CAM single point of a supercell, 5 runs (56 atoms, 1 k-point): from 3.6 min to 8.3 min (spin-polarised) on 4 vCPUs (Intel Xeon), summing to 32 min.", "Its runs, timed or not, include those on the perfect crystal, and the semilocal search for the defect's structures."]}}